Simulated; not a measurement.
{"formula": "Ba2MoF8", "space_group": "C2/m", "property": "orbital make-up of the electronic states", "method": {"name": "r²SCAN+U (U = 2.7 eV on Mo), with Löwdin's projections of the states", "program": "our DFT code", "known_error": "In our tests on eleven compounds of Cr to Ni, VASP's U, which acts on other orbitals than our DFT code's, gave the d states 1 to 9 points more of the valence edge, in one made the lowest empty state another band's, and moved the d states' centre up by up to 0.4 eV and the anion's p down by up to 0.6 in the five where those were compared, while another choice of orbitals often changes a share by 10 to 60% of itself."}, "notes": ["Our DFT code projects the states on free atoms' orbitals, made orthogonal by Löwdin's method, and our own script averages over energy, so counts and shares are approximate.", "A shell's centre is the mean energy of the middle 80% of its filled states, over all its element's atoms, and its marks are the means around their 10% and 90% points. Its count includes its share of the bonds, so a formally empty shell has one too.", "What a shell has below the lowest energy that is counted, as in the 2s bands of N, O and F, is left out, so its count can be short.", "Energies are from the valence-band top, and states are counted down to −12 eV, or −17 for Ba 5p. A shell may have gaps between its marks, so its centre is a mean and needn't be a level. Weight in a distant band can pull a mark far out, and the centre too.", "The U lowers the filled states of the shell that it acts on and raises the empty ones, so these figures depend on its size.", "The shares of the highest filled and the lowest empty state are means over any states that are degenerate with them. Those within 0.3 eV can differ, since a flatter band nearby can outweigh that state.", "The rest of the states lies in shells that aren't named, such as most elements' outer s, or in no orbital, as between the atoms. Most metals' empty p shells aren't projected on, so their neighbours' counts and shares take in part of that weight.", "The empty d shell of Ba is projected on for the shares, and not for the counts.", "The d shell of Ba is wide enough to take in part of the neighbours' states, so its weight in the filled states can be too high.", "These states are calculated without spin–orbit coupling, which would split Ba 5p.", "The remaining notes are on the crystal's structure and ground state.", "The gap in r²SCAN+U may be too narrow, but a U on Mo or W can also open a gap in a crystal that is really a metal.", "r²SCAN+U can choose the wrong magnetic order, or give one to a crystal that really has none."], "caution": "The crystal's structure or ground state is in some doubt; see the notes after the results.", "structure": {"cell": {"a": 10.755, "b": 7.99, "c": 4.962, "beta": 109.28}, "sites": [["Ba", "4i", 0.3367, 0, 0.6404], ["Mo", "2a", 0, 0, 0], ["F", "4i", 0.1107, 0, 0.7652], ["F", "4i", 0.4107, 0, 0.1924], ["F", "8j", 0.1224, 0.168, 0.2492]], "relaxed_in": "r²SCAN+U (U = 2.7 eV on Mo)", "starting_structure": "a calculated one from the Alexandria database"}, "values": {"filled_shells": {"Ba 5p": {"electrons_per_atom": 5.9, "centre_eV": -10.47, "lower_mark_eV": -10.7, "upper_mark_eV": -9.0}, "Mo 4d": {"electrons_per_atom": 3.4, "centre_eV": -3.92, "lower_mark_eV": -6.2, "upper_mark_eV": -0.1}, "F 2p": {"electrons_per_atom": 5.7, "centre_eV": -3.77, "lower_mark_eV": -5.7, "upper_mark_eV": -2.2}}, "shares_within_0.3_eV_of_the_valence_band_top_percent": {"Mo 4d": 59, "F 2p": 38, "Ba 5d": 1, "the rest": 3}, "shares_within_0.3_eV_of_the_conduction_band_bottom_percent": {"Mo 4d": 74, "F 2p": 21, "Ba 5d": 1, "the rest": 4}, "shares_of_the_highest_filled_state_percent": {"Mo 4d": 58, "F 2p": 40, "the rest": 2}, "shares_of_the_lowest_empty_state_percent": {"Mo 4d": 74, "F 2p": 21, "Ba 5d": 1, "the rest": 4}, "other_spins_edge_below_the_valence_band_top_eV": 1.84, "other_spins_edge_above_the_conduction_band_bottom_eV": 1.13, "top_and_bottom_have_opposite_spins": false}, "ground_state": {"method": "r²SCAN+U", "program": "our DFT code", "energy_above_hull_meV_per_atom": 34, "magnetic_order": "ferromagnetic", "kind_of_order_is_decided_in_this_method": false}, "notes_on_the_results": {"notes": ["The highest energy at which Ba 5p holds most of the states is −10.04 eV, and the next band begins 3.50 eV above that.", "The remaining notes are on the crystal's structure and ground state.", "The magnetic order is undecided, since the lowest states are too close to rank with confidence.", "The gap depends on the order: in r²SCAN+U and on the same k-points, another state, with opposed spins and no net moment, has a gap that is 0.09 eV wider.", "The electrons with a U may settle in several states, and this is the lowest that a search found in this cell."]}, "run_times": {"this_property": ["Our DFT code, r²SCAN+U single point with density of states, 2 runs (11 atoms, 96 k-points, 972-point k-mesh for the density of states, spin-polarised): 40 to 44 s each on 16 vCPUs (AMD EPYC).", "Of these, the runs added for the analysis of the shells (methods run: r²SCAN+U) used 11 vCPU-minutes.", "Of these, the runs added for the analysis of the band edges (methods run: r²SCAN+U) used 12 vCPU-minutes.", "A calculation may also rest on runs that weren't added for it."]}}